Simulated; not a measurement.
{"formula": "RbAu2Tl2", "space_group": "C2/m", "property": "Mössbauer parameters", "of": {"nucleus": "197Au"}, "method": {"name": "r²SCAN", "program": "dft", "known_error": "Those of linear gold(I) were 11 to 38% too small, and those of square-planar gold(III) up to 1.9 mm/s off, most of all where the measured one is near zero."}, "notes": ["Spin–orbit coupling is left out, which can move the gradients at and beside Au and Tl. In our tests it moved some heavy elements' by next to nothing, and Bi's in Bi₂Se₃ by over half.", "The line was fitted to shifts from −1.47 to +2.45 mm/s, so one outside that range may be further off."], "caution": "The crystal's structure or ground state is in some doubt; see the notes after the results.", "structure": {"cell": {"a": 12.175, "b": 4.72, "c": 5.466, "beta": 108.26}, "sites": [["Rb", "2a", 0, 0, 0], ["Au", "4i", 0.2562, 0, 0.8555], ["Tl", "4i", 0.3545, 0, 0.4312]], "relaxed_in": "r²SCAN", "starting_structure": "a guess, made by putting other elements into another crystal's structure, and relaxing or resizing it with learned potentials"}, "values": {"sites": {"Au": {"isomer_shift_mm_per_s": null, "quadrupole_splitting_mm_per_s": 2.25, "Vzz_1e21_V_per_m2": 21.1, "asymmetry": 0.19, "Vzz_axis": "at 88° to its shortest bond (to Au)"}}}, "ground_state": {"method": "r²SCAN", "program": "dft", "energy_above_hull_meV_per_atom": 0, "magnetic_order": "none"}, "notes_on_the_results": {"notes": ["The parameters are for atoms at rest. Velocities are for the γ ray of 77.3 keV. The splitting has the sign of eQVzz, for the ground level's tabulated quadrupole moment Q of +547 mb (Stone, IAEA, INDC(NDS)-0833, 2021).", "At Au the isomer shift comes out as +4.08 mm/s.", "By Löwdin's projections in the DFT code, Au's d orbitals hold 9.75 electrons, and dxy + dx²−y² − (dxz + dyz)/2 − dz² is −0.05, with z along the axis of Vzz. These counts move charge from anions to cations, so they compare only between sites with like neighbours, and to about 0.03 electron. A positive imbalance makes Vzz more positive, but uneven p orbitals, which aren't counted, often outweigh it.", "The isomer shift is against a source in Pt, from the density at the nucleus by a straight line that is fitted to the measured shifts of 12 sites. It misses those by nearly a fifth of their range, so the shift isn't given as a value.", "The remaining notes are on the crystal's structure and ground state.", "Learned potentials relaxed some other structures of this formula and put them higher, and DFT didn't calculate them, so one may still be lower."]}, "run_times": {"this_property": ["r²SCAN single point with electric field gradients (5 atoms, 2,808 k-points): 3.7 min on 4 vCPUs (Intel Xeon).", "r²SCAN single point with electric field gradients on a coarser k-mesh as a check (5 atoms, 1,350 k-points): 65 s on 4 vCPUs (Intel Xeon).", "r²SCAN single point (5 atoms, 588 k-points): 12 s on 4 vCPUs (AMD EPYC).", "Together these used 20 vCPU-minutes."]}}